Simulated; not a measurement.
{"film": "amorphous Ga–Zn oxide (Ga:Zn = 5:1)", "defect": "one added H", "method": "Plane-wave PAW DFT in VASP 6.6.1, with the potentials In_d, Ga_d_GW, Zn, O and H, at 450 eV, in a periodic amorphous cell of about 72 metal atoms, made self-consistent at the one k-point (¼, ¼, ¼). Each run begins with a rough one in PBEsol, which in a charged cell gives a BRMIX warning, as it starts from neutral atoms. Every run is a single point at a structure that r²SCAN relaxed in our DFT code, in a cell that a learned potential had quenched. A defect's structure is a minimum from a search about one site. It needn't be the lowest there, nor its charge the stable one. The cell has one defect for about 100 O, and a uniform background cancels any charge. Its O are matched to the perfect film's by the least movement, which also names any vacant site, and a distance from the defect is from the nearest of that site and its H. r²SCAN and LAK are meta-GGAs, and HSE06 is a screened hybrid. A quadrupole coupling, as NMR sees it, is C_Q = eQV_zz/h, where V_zz is the largest principal value in size of the electric field gradient at the nucleus, with the atoms at rest and no spin. η is that tensor's asymmetry, from 0 to 1, and near 1 the sign of C_Q means little. Q is 2.85783 for ²H, −25.58 for ¹⁷O, 772 for ¹¹⁵In, 107 for ⁷¹Ga and 122 for ⁶⁷Zn, in mb (Pyykkö, Mol. Phys. 116, 1328, 2018), the last good to 8%. The cores are frozen, so their polarisation is left out. The atoms described are any H, any hydroxyl's O, the nearest metal to any H on metal and, where electrons are trapped, the nearby metal or pair of metals whose spheres gain most s electrons in r²SCAN. Beside an H, those must also match the metals that hold the electrons in our DFT code. If that leaves no O or no metal, the most changed one is added, which is that within 4 Å whose 1s level the defect moves most, up or down. In, Ga and Zn count as bonded to O within 2.65, 2.35 and 2.5 Å, and to H within 2.45, 2.2 and 2.25, and H to O within 1.3.", "film's_making": "The film is modelled by 8 cubic, periodic and stoichiometric cells of 174 atoms, with no surface and no hydrogen of their own. A learned potential cooled each from a melt, at 10 K/ps from 1,900 to 700 K, at no pressure. r²SCAN relaxed the cells to zero pressure, though a cube keeps a shear stress of about 1 GPa, and aged them: it put a vacancy (neutral, and +2) or a proton at each O, or a hydride beside each metal atom, relaxed, undid that and relaxed again, and kept any form that was over 0.04 eV lower with no O–O or metal–metal bond. A wider search can still find lower ones. A sputtered or ALD film isn't made so, and its structure may differ.", "known_errors": "Against PySCF's r²SCAN with all electrons in 11 small molecules, the gradients at In, Ga and Zn were on average 10 to 12% too small with the usual potentials, and 2 to 4% with semicore ones, which free the next s and p shells. With either they were about 4% too small at O, and 3% too large at H. In four cells of amorphous InGaZnO₄, semicore potentials raised In's by 10%, Ga's by 9% and Zn's by 4%. No value here is corrected for that. In five defects' cells with the usual potentials, a cutoff of 600 eV or four k-points moved an element's in r²SCAN by under 1% on average. No larger cell was tried, and no second code has repeated a film.", "lab_check": "Against seven measured couplings of Zn, Ga and O in crystalline oxides and hydroxides, r²SCAN's median miss was 20%, which misses our bar of 15%, LAK's 20% and HSE06's 18%. r²SCAN's were 20 to 26% too small at three Ga, 43% at the one Zn, and up to 17% too large at three O. With semicore potentials, which we tried afterwards, its median miss was 18%. We found none at In or H, or in a film.", "series": "Quadrupole couplings: added H atoms in amorphous Ga–Zn oxide (Ga:Zn = 5:1)", "cell": {"name": "cell 1, site 122", "atoms_with_no_defect": "Ga60 Zn12 O102", "side_Å": 12.77, "film's_density_g/cm³": 5.2}, "charge": "+1", "hydrogen_is": "a hydroxyl", "atoms_within_4_Å_of_the_defect_or_described_below,_by_their_numbers_in_this_cell,_xyz_in_Å": "H 174: 0.00 0.00 0.00; O 159: 0.05 -0.55 0.80; O 135: -0.47 1.41 -1.73; O 122: -2.36 -0.04 -0.24; O 134: 2.23 -0.49 -0.81; Ga 12: 1.64 -1.86 0.23; Zn 71: 1.46 0.87 -1.86; Ga 0: -1.92 -0.94 1.33; O 102: 0.08 2.18 1.27; Zn 64: -1.52 2.03 0.01; Ga 7: 0.30 0.75 2.43; Zn 61: -1.49 -0.07 -2.62; O 97: -0.45 -1.66 -2.48; O 139: -1.30 -0.13 2.99; O 162: 0.63 -3.27 -0.51; O 160: 1.24 -2.69 1.89; O 116: -1.52 -2.56 2.20; O 107: 1.78 -0.02 3.28; Ga 58: -0.33 -3.61 1.18; O 108: 2.51 2.45 -1.56; Ga 22: -0.90 -3.31 -1.72; O 78: 1.41 0.00 -3.62; O 77: -2.75 2.32 1.62", "about_this_form": ["The film doesn't go back once this defect is undone, so its changes include a lasting rearrangement."], "nuclei": [{"nucleus": "²H of atom 174", "is": "a hydroxyl's H", "neighbours_(and_how_many_O_each_metal_has)": "nearest O at 0.970 and 2.28 Å; its O has Ga at 2.08 Å (5 O), Ga at 2.10 Å (5 O), Ga at 2.14 Å (5 O)", "C_Q_MHz": {"r²SCAN": 0.283, "LAK": 0.282, "HSE06": 0.285}, "η": {"r²SCAN": 0.04, "LAK": 0.04, "HSE06": 0.04}}, {"nucleus": "¹⁷O of atom 159", "is": "a hydroxyl's O", "neighbours_(and_how_many_O_each_metal_has)": "Ga at 2.08 Å (5 O), Ga at 2.10 Å (5 O), Ga at 2.14 Å (5 O); H at 0.970 Å", "from_the_defect_Å": 0.97, "in_the_perfect_film": "Ga at 1.95 Å (5 O), Ga at 1.97 Å (5 O), Ga at 2.09 Å (5 O), Zn at 2.21 Å (5 O)", "moved_from_there_Å": 0.17, "in_the_perfect_film_in_r²SCAN": {"C_Q_MHz": 3.26, "η": 0.47}, "C_Q_MHz": {"r²SCAN": -5.59, "LAK": -5.89, "HSE06": -5.59}, "η": {"r²SCAN": 0.08, "LAK": 0.04, "HSE06": 0.1}}, {"nucleus": "⁶⁷Zn of atom 71", "is": "the most changed metal within 4 Å", "neighbours": "O at 1.88, 1.92, 1.97 and 2.00 Å; nearest metal Ga at 3.00 Å", "from_the_defect_Å": 2.52, "in_the_perfect_film": "O at 1.96, 1.97, 2.03, 2.21 and 2.26 Å; nearest metal Zn at 2.89 Å", "moved_from_there_Å": 1.35, "in_the_perfect_film_in_r²SCAN": {"C_Q_MHz": 15.7, "η": 0.32}, "C_Q_MHz": {"r²SCAN": 18.7, "LAK": 18.9, "HSE06": 18.9}, "η": {"r²SCAN": 0.17, "LAK": 0.17, "HSE06": 0.17}}], "other_atoms_within_4_Å": {"columns": "the atom (and its neighbours), its distance from the defect in Å, C_Q in MHz in the perfect film in r²SCAN, the same here in r²SCAN, LAK and HSE06, and η here in r²SCAN", "rows": ["O 135 (GaZn3) 2.28 2.82 -1.95 -1.91 -2.08 0.77", "O 122 (Ga2Zn, was Ga2Zn2) 2.38 -4.60 -4.11 3.91 -4.30 0.99", "O 134 (Ga2Zn, was Ga3Zn) 2.42 -1.66 4.87 4.48 5.09 0.21", "Ga 12 (5 O) 2.49 15.5 -25.2 -25.4 -26.3 0.92", "Ga 0 (5 O) 2.52 -24.3 -23.8 -24.1 -24.9 0.71", "O 102 (Ga2Zn, was Ga2Zn2) 2.52 3.47 5.28 4.94 5.46 0.25", "Zn 64 (5 O) 2.54 21.2 18.9 19.3 18.9 0.34", "Ga 7 (5 O) 2.56 11.3 -17.7 -17.9 -18.5 0.05", "Zn 61 (4 O, was 5 O) 3.02 16.9 15.4 15.7 15.6 0.56", "O 97 (Ga2Zn) 3.02 5.25 5.16 4.88 5.32 0.30", "O 139 (Ga4) 3.26 -2.69 -2.17 -2.12 -2.22 0.87", "O 162 (Ga3) 3.37 3.20 3.17 3.03 3.30 0.61", "O 160 (Ga3) 3.52 5.14 5.53 5.24 5.68 0.77", "O 116 (Ga3) 3.70 5.41 5.25 5.00 5.38 0.11", "O 107 (Ga3) 3.73 4.90 5.26 4.92 5.40 0.29", "Ga 58 (5 O) 3.81 -11.9 -9.3 -9.3 -9.5 0.94", "O 108 (Ga2Zn) 3.84 4.84 4.86 4.45 5.03 0.27", "Ga 22 (5 O) 3.84 10.9 20.4 20.4 20.9 0.09", "O 78 (Ga2Zn, was Ga3) 3.89 5.26 -4.94 -4.72 -5.10 0.97", "O 77 (Ga2Zn) 3.95 5.45 5.39 5.07 5.57 0.39"]}, "run_times": ["r²SCAN ground state, with core levels and field gradients, in VASP, 2 runs (174 to 175 atoms): 551 to 720 s each on 16 vCPUs (AMD EPYC, Intel Xeon).", "LAK ground state, with core levels and field gradients, in VASP (175 atoms): 727 s on 16 vCPUs (AMD EPYC).", "HSE06 ground state, with core levels and field gradients, in VASP (175 atoms): 4,148 s on 16 vCPUs (AMD EPYC)."]}